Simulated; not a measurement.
{"formula": "PtIn2", "space_group": "Fm-3m", "property": "Bader charges", "method": {"name": "r²SCAN, with Bader's analysis of the density", "program": "our DFT code", "known_error": "In our tests on over 100 crystals, our DFT code's and VASP's mean charges of an element differed by 0.01 e in the median, and by about 0.3 e at most, in perchlorates, where our DFT code's match a calculation with all the electrons."}, "notes": ["A Bader charge is not an oxidation state: in a salt it's usually smaller, and in an alloy it also counts how the atoms share the space.", "Our own script averages the atoms' charges, and gives any maximum of the density on a bond between two like atoms of a non-metal or metalloid to those atoms.", "Electrons between the atoms, as in an electride, count as an atom's unless the density has a maximum there.", "The values leave out spin–orbit coupling."], "values": {"mean_charges_e": {"Pt": -1.35, "In": 0.67}, "mean_basin_volumes_Å3": {"Pt": 25.8, "In": 19.9}}, "structure": {"cell": {"a": 6.404}, "sites": [["Pt", "4a", 0, 0, 0], ["In", "8c", 0.25, 0.25, 0.25]], "relaxed_in": "r²SCAN", "starting_structure": "a measured one from the Crystallography Open Database"}, "ground_state": {"method": "r²SCAN", "program": "our DFT code", "energy_above_hull_meV_per_atom": 0, "magnetic_order": "none"}, "run_times": {"this_property": ["Our DFT code, r²SCAN single point with Bader charges (3 atoms, 15×15×15 k-mesh): 5 s on 4 vCPUs (AMD EPYC)."]}}